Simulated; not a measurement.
{"material": "amorphous SiO₂/largely crystalline HfO₂ with an oxide layer of 75% Ti and 25% Sr", "family": "dipole layers between amorphous silica and largely crystalline hafnia", "design": {"dopant": "Ti", "codopant": "Sr", "share": 25}, "added_cations_1e14_per_cm2": {"Sr": 1.81, "Ti": 5.44}, "method": "Learned potentials made this structure. NEP89 quenched the two films, and PET-MAD relaxed them, and then, with every mass set to 25 u, melted the middle of the stack at 5000 K, held it at 3200 K for 4.5 ps, cooled it to 1400 K in 9 ps and then to 100 K, and relaxed it. r²SCAN at 500 eV (PAW, Γ point, dipole correction) then relaxed it for up to 12 steps, towards 0.12 eV/Å. Atoms tagged 0 stayed where the potentials put them, and those tagged 2 moved as one body. The undoped stacks' and crystalline oxides' values were calculated beforehand in the DFT code, with the same PAW files. A threshold shift is the vacuum step of a blank, which is the same stack with a layer of HfO₂, less this stack's.", "check_against_measurements": "This method missed its check: for six elements, differences between mean shifts were 0.32 V off, where 0.25 was allowed and predicting no change gives 0.44. That supports a large change's direction, and not its size. The other quantities are unchecked. Measured with Sr alone, in other stacks: the most negative of five caps of unknown dose (Kirsch et al., Applied Physics Letters, 2008), whose shifts were 0.25 to 0.6 V in size (Sivasubramani et al., VLSI Symposium 2007). Measured with Ti alone, in other stacks: about +0.25 V for 1 nm of its oxide (Maeng et al., Applied Physics Letters 96, 082905, 2010).", "limits": "There is no silicon channel, gate metal or fixed charge, and the layer was put at the interface by hand. The potentials have no explicit long-range electrostatics. PET-MAD's energies favour large dipoles more than r²SCAN's do, so it probably exaggerates differences between layers. The slab's free faces can set its gap. The melt's height is fixed by an assumed volume for each oxide, which the added thickness mostly repeats.", "note": "This is one small glass. Its step scatters from glass to glass by 0.6 to 1.2 V, depending on the layer, so only the mean of many is a prediction. A state's shares are as the DFT code divides it among the atoms, and another division would give other shares.", "zero_of_the_shifts": "The blank only adds HfO₂ to HfO₂, which should shift nothing, yet its vacuum step lies 0.26 ± 0.05 V from that of the stack with no layer, for an unknown cause. So the zero of these shifts is unsure by about that much, and those from the blank were mostly more negative than the measured ones.", "threshold_shift_of_all_cells_V": {"mean": -0.443, "standard_error": 0.079, "cells": 128, "mean_from_the_stack_with_no_layer": -0.178}, "r2SCAN": {"vacuum_step_hafnia_less_silica_eV": -1.517, "slab_gap_eV": 2.945, "highest_filled_state_shares": {"O": 0.94, "Si": 0.02, "Hf": 0.01, "Ti": 0.01, "Sr": 0.01}, "lowest_empty_state_shares": {"O": 0.19, "Si": 0.0, "Hf": 0.04, "Ti": 0.77, "Sr": 0.0}, "threshold_shift_V": -0.341, "largest_force_left_eV_per_angstrom": 0.242, "dopants": {"Sr": {"effective_coordination_number": 4.9, "oxygen_bond_angstrom": 2.527, "share_of_its_oxygens_on_Si": 0.58, "share_of_its_oxygens_on_Hf": 0.25}, "Ti": {"effective_coordination_number": 4.49, "oxygen_bond_angstrom": 1.883, "share_of_its_oxygens_on_Si": 0.35, "share_of_its_oxygens_on_Hf": 0.5}}, "Si_O_Si_bridges": 42, "oxygens_on_one_Si": 12, "O_O_bonds": 0}, "structure_from_the_learned_potentials": {"cell_angstrom": [10.5, 10.5, 29.0], "elements": "O O Si O Si O O O O O Si Si O O O O O O O Si O O Si O O O O O Si O O O O Si O Si O Si O O Si O O O Si O O O Si O Si Si Si Si Si O O O O O O O O O Si Si Si Si O Si O Si Hf O O O Hf Hf O O O O O O Hf Hf O O O O O O O O O O O O O O O Hf Hf O O Hf Hf O O Hf Hf O O O Hf O O Hf Hf Hf O Hf O O O O O Hf O O Hf Hf O Hf O O O O Hf Hf O O Hf Hf Ti Sr Ti O O O Ti O O Ti O O O O O Sr O O O O Ti Ti", "tags": "0001001101111000001110110011010100000101011001001011111111001111100000001122122121212221211112212222221121111222212211221121211222112111121211121111111111111111111111", "positions_angstrom": [[3.497, 2.172, 6.235], [4.709, 10.22, 8.562], [0.591, 2.062, 8.597], [7.446, 2.562, 9.396], [2.102, 1.363, 6.245], [1.678, 7.81, 5.138], [0.875, 2.206, 10.199], [3.107, 4.256, 11.899], [9.574, 1.588, 8.254], [8.755, 0.549, 10.465], [6.682, 3.953, 9.691], [8.665, 5.619, 11.489], [5.3, 3.713, 10.504], [1.025, 2.388, 5.58], [9.637, 4.157, 6.328], [4.038, 8.484, 5.79], [7.383, 0.137, 8.204], [5.687, 0.768, 6.395], [4.649, 8.63, 10.61], [4.568, 4.812, 11.46], [9.784, 6.177, 10.43], [10.448, 8.305, 8.87], [4.522, 1.005, 9.519], [7.511, 4.938, 10.637], [1.365, 6.654, 7.518], [8.922, 6.267, 7.949], [8.142, 8.102, 9.967], [2.329, 7.763, 9.787], [2.509, 8.99, 5.896], [9.184, 9.327, 12.281], [2.26, 10.498, 5.37], [3.034, 0.893, 10.06], [4.19, 7.248, 8.166], [8.236, 1.189, 9.072], [9.948, 6.637, 5.603], [6.011, 10.142, 7.537], [7.526, 5.428, 5.909], [3.926, 7.456, 9.775], [5.747, 3.474, 6.31], [4.397, 10.07, 12.911], [4.978, 2.168, 6.85], [5.653, 6.932, 14.853], [2.522, 1.669, 12.491], [4.911, 2.234, 8.493], [9.001, 5.64, 6.457], [6.716, 9.209, 12.039], [5.216, 6.1, 6.27], [1.629, 1.094, 7.794], [2.638, 4.332, 13.455], [0.963, 3.523, 7.957], [6.44, 7.714, 16.067], [9.317, 7.19, 9.233], [5.239, 9.761, 11.597], [1.867, 1.237, 11.111], [8.028, 8.379, 11.58], [4.35, 6.111, 10.523], [3.002, 0.351, 15.058], [5.414, 5.036, 12.806], [6.573, 4.87, 8.363], [2.074, 9.091, 7.448], [9.567, 1.417, 12.85], [5.508, 0.678, 10.777], [1.079, 3.92, 13.502], [5.684, 1.545, 14.383], [9.758, 0.255, 11.705], [6.244, 4.941, 6.756], [4.938, 7.596, 6.798], [1.471, 7.997, 8.443], [6.199, 8.6, 7.07], [1.042, 6.544, 5.919], [1.518, 5.007, 5.635], [0.704, 3.779, 6.355], [9.836, 8.986, 19.64], [3.418, 3.282, 14.493], [6.31, 6.53, 22.047], [9.81, 4.007, 21.857], [6.32, 3.862, 19.736], [8.06, 5.414, 22.339], [8.055, 9.294, 23.793], [8.085, 10.345, 20.147], [6.31, 4.005, 21.856], [9.382, 3.462, 15.112], [2.809, 6.529, 22.049], [9.686, 4.869, 18.106], [4.559, 5.415, 22.339], [1.058, 0.167, 22.325], [8.062, 6.855, 23.859], [3.133, 5.718, 14.12], [9.808, 1.286, 22.039], [2.784, 2.37, 18.323], [7.872, 7.888, 19.525], [9.774, 2.388, 18.093], [4.462, 2.173, 16.636], [4.557, 9.294, 23.797], [4.559, 6.854, 23.862], [1.008, 5.12, 20.151], [6.306, 9.258, 21.844], [4.557, 4.041, 23.808], [9.809, 6.532, 22.037], [4.557, 1.599, 23.854], [9.81, 9.261, 21.842], [6.31, 8.004, 23.43], [8.012, 1.143, 18.371], [5.398, 7.631, 17.356], [2.809, 9.255, 21.843], [8.198, 6.322, 18.305], [9.732, 3.671, 19.81], [0.985, 2.552, 19.966], [6.292, 5.393, 18.364], [1.058, 5.415, 22.338], [9.81, 8.002, 23.424], [1.06, 4.041, 23.81], [1.058, 1.598, 23.856], [4.544, 5.121, 20.174], [2.809, 8.004, 23.43], [2.808, 1.282, 22.038], [6.362, 2.516, 18.14], [4.582, 1.228, 18.514], [9.809, 2.748, 23.437], [6.309, 2.747, 23.436], [2.842, 10.334, 18.144], [1.05, 1.131, 18.461], [8.058, 4.04, 23.812], [6.322, 4.102, 15.323], [2.807, 4.005, 21.854], [4.61, 7.79, 19.731], [7.812, 7.008, 16.486], [4.557, 0.166, 22.324], [1.054, 6.854, 23.86], [6.308, 1.282, 22.041], [2.942, 3.623, 16.574], [2.83, 3.675, 19.889], [8.058, 1.599, 23.858], [2.855, 8.912, 19.634], [1.05, 10.366, 20.119], [1.169, 4.909, 16.561], [2.76, 7.444, 17.975], [1.058, 9.293, 23.796], [1.126, 6.301, 18.462], [8.059, 0.168, 22.324], [4.504, 10.36, 20.197], [9.167, 4.484, 12.487], [6.217, 9.055, 19.75], [2.809, 2.748, 23.434], [4.498, 6.196, 18.275], [3.694, 8.706, 15.711], [3.817, 1.184, 13.85], [8.105, 6.928, 12.291], [9.836, 10.366, 18.163], [8.119, 5.127, 20.183], [10.375, 3.599, 16.628], [4.623, 2.588, 20.011], [6.359, 9.219, 15.597], [5.038, 5.272, 14.63], [7.736, 1.404, 16.321], [4.266, 5.243, 16.511], [2.872, 4.93, 18.363], [1.138, 7.841, 19.926], [9.965, 7.442, 18.195], [7.612, 0.053, 14.264], [0.814, 0.001, 11.368], [6.234, 10.431, 18.283], [8.039, 2.567, 19.945], [1.176, 2.337, 16.475], [6.204, 2.423, 15.932], [9.955, 3.217, 13.442]]}, "structure_after_r2SCAN": {"cell_angstrom": [10.5, 10.5, 29.0], "elements": "O O Si O Si O O O O O Si Si O O O O O O O Si O O Si O O O O O Si O O O O Si O Si O Si O O Si O O O Si O O O Si O Si Si Si Si Si O O O O O O O O O Si Si Si Si O Si O Si Hf O O O Hf Hf O O O O O O Hf Hf O O O O O O O O O O O O O O O Hf Hf O O Hf Hf O O Hf Hf O O O Hf O O Hf Hf Hf O Hf O O O O O Hf O O Hf Hf O Hf O O O O Hf Hf O O Hf Hf Ti Sr Ti O O O Ti O O Ti O O O O O Sr O O O O Ti Ti", "tags": "0001001101111000001110110011010100000101011001001011111111001111100000001122122121212221211112212222221121111222212211221121211222112111121211121111111111111111111111", "positions_angstrom": [[3.497, 2.172, 6.235], [4.709, 10.22, 8.562], [0.591, 2.062, 8.597], [7.456, 2.568, 9.414], [2.102, 1.363, 6.245], [1.678, 7.81, 5.138], [0.89, 2.189, 10.203], [3.038, 4.126, 11.874], [9.574, 1.588, 8.254], [8.736, 0.505, 10.452], [6.671, 3.953, 9.694], [8.692, 5.548, 11.452], [5.297, 3.672, 10.514], [1.025, 2.388, 5.58], [9.637, 4.157, 6.328], [4.038, 8.484, 5.79], [7.383, 0.137, 8.204], [5.687, 0.768, 6.395], [4.768, 8.516, 10.522], [4.489, 4.732, 11.45], [9.816, 6.114, 10.401], [10.448, 8.305, 8.87], [4.564, 1.0, 9.531], [7.459, 4.982, 10.63], [1.365, 6.654, 7.518], [8.922, 6.267, 7.949], [8.147, 8.032, 9.993], [2.334, 7.773, 9.787], [2.509, 8.99, 5.896], [9.222, 9.244, 12.253], [2.26, 10.498, 5.37], [3.101, 0.951, 10.14], [4.19, 7.248, 8.166], [8.236, 1.189, 9.072], [9.948, 6.637, 5.603], [6.011, 10.142, 7.537], [7.526, 5.428, 5.909], [3.913, 7.391, 9.762], [5.747, 3.474, 6.31], [4.333, 9.903, 12.753], [4.978, 2.168, 6.85], [5.409, 6.902, 14.862], [2.374, 1.509, 12.592], [4.911, 2.234, 8.493], [9.001, 5.64, 6.457], [6.738, 9.105, 12.068], [5.216, 6.1, 6.27], [1.629, 1.094, 7.794], [2.54, 4.321, 13.413], [0.963, 3.523, 7.957], [6.351, 7.493, 16.089], [9.335, 7.166, 9.235], [5.298, 9.656, 11.516], [1.849, 1.188, 11.119], [8.061, 8.283, 11.607], [4.233, 6.023, 10.518], [2.938, -0.235, 14.978], [5.29, 4.964, 12.827], [6.573, 4.87, 8.363], [2.074, 9.091, 7.448], [9.6, 1.303, 12.819], [5.587, 0.594, 10.747], [0.99, 3.906, 13.51], [5.468, 1.288, 14.421], [9.767, 0.166, 11.65], [6.244, 4.941, 6.756], [4.938, 7.596, 6.798], [1.471, 7.997, 8.443], [6.199, 8.6, 7.07], [1.042, 6.544, 5.919], [1.518, 5.007, 5.635], [0.704, 3.779, 6.355], [9.486, 8.698, 19.616], [3.322, 3.36, 14.513], [5.987, 6.186, 22.016], [9.487, 3.663, 21.826], [5.992, 3.559, 19.712], [7.737, 5.071, 22.308], [7.733, 8.95, 23.762], [7.734, 10.037, 20.104], [5.987, 3.662, 21.824], [9.165, 3.329, 14.99], [2.487, 6.185, 22.017], [9.425, 4.618, 18.094], [4.236, 5.072, 22.308], [0.735, -0.177, 22.294], [7.74, 6.511, 23.828], [2.969, 5.774, 13.983], [9.486, 0.942, 22.008], [2.392, 2.202, 18.243], [7.552, 7.601, 19.506], [9.577, 2.151, 17.996], [4.13, 1.987, 16.589], [4.234, 8.951, 23.766], [4.237, 6.51, 23.831], [0.725, 4.815, 20.096], [5.984, 8.914, 21.812], [4.235, 3.697, 23.777], [9.487, 6.188, 22.006], [4.234, 1.255, 23.822], [9.487, 8.917, 21.81], [5.987, 7.66, 23.398], [7.709, 0.888, 18.31], [5.264, 7.517, 17.377], [2.487, 8.912, 21.812], [7.917, 6.014, 18.316], [9.455, 3.377, 19.762], [0.675, 2.237, 20.014], [5.94, 5.136, 18.383], [0.735, 5.071, 22.307], [9.487, 7.659, 23.393], [0.737, 3.697, 23.779], [0.736, 1.254, 23.824], [4.244, 4.803, 20.196], [2.487, 7.66, 23.399], [2.486, 0.938, 22.006], [6.04, 2.3, 18.083], [4.209, 0.966, 18.431], [9.486, 2.404, 23.406], [5.986, 2.404, 23.404], [2.491, 10.164, 18.18], [0.742, 0.864, 18.514], [7.735, 3.697, 23.78], [6.074, 3.932, 15.353], [2.485, 3.661, 21.823], [4.272, 7.484, 19.679], [7.482, 6.391, 16.463], [4.235, -0.178, 22.292], [0.732, 6.51, 23.828], [5.986, 0.938, 22.01], [2.674, 3.516, 16.524], [2.527, 3.446, 19.84], [7.736, 1.255, 23.826], [2.514, 8.654, 19.596], [0.73, 10.061, 20.104], [0.906, 4.79, 16.565], [2.4, 7.281, 17.914], [0.735, 8.95, 23.764], [0.825, 6.064, 18.432], [7.736, -0.175, 22.293], [4.191, 10.043, 20.145], [9.16, 4.308, 12.338], [5.906, 8.802, 19.66], [2.486, 2.404, 23.402], [4.278, 6.031, 18.288], [3.131, 7.835, 15.497], [3.682, 0.78, 13.858], [8.198, 6.838, 12.326], [9.517, 10.133, 18.182], [7.798, 4.798, 20.147], [10.134, 3.407, 16.541], [4.282, 2.284, 19.942], [6.92, 8.911, 15.74], [4.892, 5.156, 14.643], [7.496, 1.308, 16.3], [3.948, 5.259, 16.421], [2.669, 4.759, 18.342], [0.816, 7.556, 19.916], [9.643, 7.194, 18.168], [7.574, -0.033, 14.259], [0.806, -0.079, 11.234], [5.912, 10.246, 18.241], [7.766, 2.257, 19.86], [0.965, 2.261, 16.212], [5.918, 2.24, 15.944], [9.916, 3.099, 13.389]]}, "run_times": ["melt and quench of 2 cells with the learned potential PET-MAD, 64 runs (166 atoms): 2,059 to 6,243 s each on 4 vCPUs (AMD EPYC, Intel Xeon).", "r²SCAN relaxation, 128 runs (166 atoms): 95 to 902 s each on 16 vCPUs (AMD EPYC, Intel Xeon).", "HSE06 single point, 4 runs (166 atoms): 474 to 616 s each on 16 vCPUs (AMD EPYC)."]}